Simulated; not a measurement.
{"formula": "Sr2MnAlS5", "space_group": "P1", "property": "orbital make-up of the electronic states", "method": {"name": "r²SCAN, with Löwdin's projections of the states", "program": "our DFT code", "known_error": "In our tests on 61 crystals, our DFT code and VASP agreed within 0.05 eV on a centre and 1 point on a share nine times in ten, but another choice of orbitals often changes a share by 10 to 60% of itself, and typically moves a centre by 0.1 eV, or by 0.3 for an early metal's d and 0.7 for a metal's p."}, "notes": ["Our DFT code projects the states on free atoms' orbitals, made orthogonal by Löwdin's method, and our own script averages over energy, so counts and shares are approximate.", "A shell's centre is the mean energy of the middle 80% of its filled states, over all its element's atoms, and its marks are the means around their 10% and 90% points. Its count includes its share of the bonds, so a formally empty shell has one too.", "Energies are from the valence-band top, and states are counted down to −12 eV, or −17 for Al 3p and S 3p. A shell may have gaps between its marks, so its centre is a mean and needn't be a level. Weight in a distant band can pull a mark far out, and the centre too.", "The shares of the highest filled and the lowest empty state are means over any states that are degenerate with them. Those within 0.3 eV can differ, since a flatter band nearby can outweigh that state.", "The rest of the states lies in shells that aren't named, such as most elements' outer s, or in no orbital, as between the atoms. Most metals' empty p shells aren't projected on, so their neighbours' counts and shares take in part of that weight.", "The empty d shell of Sr is projected on for the shares, and not for the counts.", "The d shell of Sr is wide enough to take in part of the neighbours' states, so its weight in the filled states can be too high.", "The remaining notes are on the crystal's structure and ground state.", "r²SCAN can choose the wrong magnetic order, or give one to a crystal that really has none."], "caution": "The crystal's structure or ground state is in some doubt; see the notes after the results.", "values": {"filled_shells": {"Mn 3d": {"electrons_per_atom": 5.3, "centre_eV": -2.98, "lower_mark_eV": -4.2, "upper_mark_eV": -1.1}, "Al 3p": {"electrons_per_atom": 1.7, "centre_eV": null, "lower_mark_eV": null, "upper_mark_eV": -2.4}, "S 3p": {"electrons_per_atom": 5.1, "centre_eV": -2.33, "lower_mark_eV": -4.4, "upper_mark_eV": -0.8}}, "shares_within_0.3_eV_of_the_valence_band_top_percent": {"S 3p": 66, "Mn 3d": 25, "Sr 4d": 4, "Al 3p": 1, "the rest": 4}, "shares_within_0.3_eV_of_the_conduction_band_bottom_percent": {"S 3p": 54, "Mn 3d": 33, "Sr 4d": 5, "Al 3p": 1, "the rest": 6}, "shares_of_the_highest_filled_state_percent": {"S 3p": 69, "Mn 3d": 24, "Sr 4d": 3, "the rest": 4}, "shares_of_the_lowest_empty_state_percent": {"S 3p": 51, "Mn 3d": 34, "Sr 4d": 6, "Al 3p": 2, "the rest": 7}}, "structure": {"cell": {"a": 7.757, "b": 8.669, "c": 12.789, "alpha": 86.47, "beta": 74.04, "gamma": 77.08}, "sites": [["Sr", "1a", 0, 0, 0], ["Sr", "1a", 0.0532, 0.4961, 0.135], ["Sr", "1a", 0.1859, 0.9649, 0.6352], ["Sr", "1a", 0.3848, 0.4614, 0.4999], ["Sr", "1a", 0.5001, 0.9999, 0.9999], ["Sr", "1a", 0.5531, 0.4966, 0.1352], ["Sr", "1a", 0.6862, 0.9648, 0.6351], ["Sr", "1a", 0.8846, 0.4612, 0.5001], ["Mn", "1a", 0.2762, 0.312, 0.7851], ["Mn", "1a", 0.3168, 0.1492, 0.2851], ["Mn", "1a", 0.7751, 0.312, 0.7868], ["Mn", "1a", 0.816, 0.1492, 0.2867], ["Al", "1a", 0.0778, 0.863, 0.3819], ["Al", "1a", 0.3937, 0.5981, 0.8819], ["Al", "1a", 0.5773, 0.8632, 0.3819], ["Al", "1a", 0.8941, 0.5981, 0.8819], ["S", "1a", 0.0488, 0.7276, 0.5341], ["S", "1a", 0.1019, 0.312, 0.6607], ["S", "1a", 0.1427, 0.1491, 0.1607], ["S", "1a", 0.1882, 0.6154, 0.7791], ["S", "1a", 0.2332, 0.423, 0.3115], ["S", "1a", 0.2973, 0.7334, 0.0341], ["S", "1a", 0.3295, 0.0382, 0.8115], ["S", "1a", 0.3806, 0.8456, 0.2791], ["S", "1a", 0.3962, 0.348, 0.937], ["S", "1a", 0.4546, 0.1133, 0.437], ["S", "1a", 0.5488, 0.7279, 0.5341], ["S", "1a", 0.6022, 0.3115, 0.6599], ["S", "1a", 0.6427, 0.1496, 0.1599], ["S", "1a", 0.6882, 0.6148, 0.7794], ["S", "1a", 0.7333, 0.423, 0.3117], ["S", "1a", 0.7975, 0.7335, 0.0341], ["S", "1a", 0.8294, 0.0381, 0.8117], ["S", "1a", 0.8801, 0.8466, 0.2794], ["S", "1a", 0.8966, 0.3483, 0.9376], ["S", "1a", 0.9556, 0.1129, 0.4375]], "relaxed_in": "r²SCAN", "starting_structure": "a calculated one from the Alexandria database"}, "ground_state": {"method": "r²SCAN", "program": "our DFT code", "energy_above_hull_meV_per_atom": 52, "magnetic_order": "antiferromagnetic"}, "notes_on_the_results": {"notes": ["Part of Al 3p lies far down, among the s bands, which pull its lower mark down to −13.0 eV, and can pull its centre too, which comes out at −7.06 eV, so neither is given as a value.", "The remaining notes are on the crystal's structure and ground state.", "The crystal's structure is within 0.1 Å of space group Cc.", "The crystal's relaxation began in space group Cmc2_1 with 18 atoms in the primitive cell, and didn't keep that symmetry.", "Against the structure on which the magnetic orders were first compared, the lowest one's relaxation strains the crystal by up to 1.9% and shifts atoms by up to 0.30 Å.", "Without a U, the gap in r²SCAN of a compound with moments on an open d shell can be several times too narrow."]}, "run_times": {"this_property": ["Our DFT code, r²SCAN single point with density of states, 2 runs (72 atoms, 36 k-points, 140-point k-mesh for the density of states, spin-polarised): 66 to 71 min each on 16 vCPUs (AMD EPYC).", "Of these, the runs added for the analysis of the shells (methods run: r²SCAN) used 18 vCPU-hours.", "Of these, the runs added for the analysis of the band edges (methods run: r²SCAN) used 19 vCPU-hours.", "A calculation may also rest on runs that weren't added for it."]}}